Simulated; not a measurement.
{"formula": "In7GaBi4", "space_group": "C2/m", "property": "orbital make-up of the electronic states", "method": {"name": "r²SCAN+rVV10, with Löwdin's projections of the states", "program": "our DFT code", "known_error": "In our tests on 61 crystals, our DFT code and VASP agreed within 0.05 eV on a centre and 1 point on a share nine times in ten, but another choice of orbitals often changes a share by 10 to 60% of itself, and typically moves a centre by 0.1 eV, or by 0.3 for an early metal's d and 0.7 for a metal's p."}, "notes": ["Our DFT code projects the states on free atoms' orbitals, made orthogonal by Löwdin's method, and our own script averages over energy, so counts and shares are approximate.", "A shell's centre is the mean energy of the middle 80% of its filled states, over all its element's atoms, and its marks are the means around their 10% and 90% points. Its count includes its share of the bonds, so a formally empty shell has one too.", "Energies are from the Fermi level, and states are counted down to −17 eV. A shell may have gaps between its marks, so its centre is a mean and needn't be a level. Weight in a distant band can pull a mark far out, and the centre too.", "Densities of states are of both spins, and are converged to about 5%, except beside narrow peaks and in dips. Those at the Fermi level are averaged over about 0.1 eV, so beside a steep edge they take in its tail.", "The rest of the states lies in shells that aren't named, such as most elements' outer s, or in no orbital, as between the atoms.", "These states are calculated without spin–orbit coupling, which would split Bi 6p and In 5p."], "caution": "The crystal's structure or ground state is in some doubt; see the notes after the results.", "structure": {"cell": {"a": 14.878, "b": 5.632, "c": 10.625, "beta": 126.15}, "sites": [["In", "2a", 0, 0, 0], ["In", "4i", 0.1477, 0, 0.8446], ["In", "4i", 0.2933, 0, 0.7165], ["In", "4i", 0.4533, 0, 0.5954], ["Ga", "2b", 0, 0.5, 0], ["Bi", "4i", 0.1086, 0, 0.3668], ["Bi", "4i", 0.2835, 0, 0.2027]], "relaxed_in": "r²SCAN+rVV10", "starting_structure": "a calculated one from the Alexandria database"}, "values": {"filled_shells": {"In 5s": {"electrons_per_atom": 1.3, "centre_eV": -4.86, "lower_mark_eV": -8.2, "upper_mark_eV": -1.2}, "In 5p": {"electrons_per_atom": 1.7, "centre_eV": null, "lower_mark_eV": null, "upper_mark_eV": -0.7}, "Ga 4s": {"electrons_per_atom": 1.3, "centre_eV": -6.1, "lower_mark_eV": -7.8, "upper_mark_eV": -2.4}, "Ga 4p": {"electrons_per_atom": 1.9, "centre_eV": -3.0, "lower_mark_eV": -6.9, "upper_mark_eV": -0.5}, "Bi 6s": {"electrons_per_atom": 1.7, "centre_eV": -10.76, "lower_mark_eV": -11.9, "upper_mark_eV": -4.6}, "Bi 6p": {"electrons_per_atom": 3.2, "centre_eV": -2.8, "lower_mark_eV": -6.2, "upper_mark_eV": -0.7}}, "states_at_the_fermi_level_per_eV_per_atom": 0.42, "mean_states_per_eV_per_atom_in_ranges_from_the_fermi_level": {"−1.5 to 0 eV": 0.49, "−0.3 to 0 eV": 0.37, "0 to 0.3 eV": 0.45, "0 to 1.5 eV": 0.46}, "shares_at_the_fermi_level_percent": {"In 5p": 36, "Bi 6p": 30, "In 5s": 18, "Ga 4p": 9, "Bi 6s": 4, "Ga 4s": 1, "the rest": 2}, "states_at_the_fermi_level_per_eV_per_atom_of_its_element": {"In 5s": 0.13, "In 5p": 0.26, "Ga 4s": 0.052, "Ga 4p": 0.45, "Bi 6s": 0.051, "Bi 6p": 0.37}}, "ground_state": {"method": "r²SCAN+rVV10", "program": "our DFT code", "energy_above_hull_meV_per_atom": 103, "magnetic_order": "none"}, "notes_on_the_results": {"notes": ["Part of In 5p lies far down, among the s bands, which pull its lower mark down to −10.7 eV, and can pull its centre too, which comes out at −3.69 eV, so neither is given as a value.", "Within 1.5 eV of the Fermi level the density of states, per eV and atom and averaged over about 0.1 eV, is highest (0.62) at −1.00 eV. Within 1.5 eV of the Fermi level it is lowest (0.36) at −0.30 eV.", "The remaining notes are on the crystal's structure and ground state.", "Started from a learned potential's guess instead, DFT relaxes the crystal into another form, with space group C2/m and 30.01 Å³ per atom, which is 28 meV per atom lower, and which the energy above the hull doesn't count."]}, "run_times": {"this_property": ["Our DFT code, r²SCAN+rVV10 single point with density of states (12 atoms, 7×7×7 k-mesh, 13×13×13 k-mesh for the density of states): 1.9 min on 16 vCPUs (AMD EPYC)."]}}